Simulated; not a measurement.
{"formula": "LaRh2Cu4", "space_group": "I4/mmm", "property": "electric field gradients and quadrupole couplings", "method": {"name": "r²SCAN", "program": "dft", "known_error": "In our tests on 74 crystals, none a known magnet or with a U, 83 quadrupole couplings lay typically 10% from the measured ones, but small ones can be far off, and in four salts with nearly degenerate d orbitals Fe's Mössbauer splittings were mostly 1.6 to 3 times too large."}, "notes": ["The gradients are for atoms at rest. Vzz is the tensor's principal value of largest size. A coupling is the size of eQVzz/h, for the isotope's tabulated quadrupole moment Q (Stone, IAEA, INDC(NDS)-0833, 2021).", "The gradients are those of the magnetic state, whose order, uneven filling of the orbitals or slight distortion can give a site a gradient or an asymmetry that the structure's symmetry forbids. Where it makes a site's atoms differ, the largest is given. An NQR line leaves out the hyperfine field of that order, which would split it.", "The remaining notes are on the crystal's structure and ground state.", "r²SCAN can give a metal moments that are too large, or that the real one lacks, and can choose the wrong order."], "caution": "Some of these results are doubtful; see the notes after them.", "structure": {"cell": {"a": 6.436, "c": 5.138}, "sites": [["La", "2a", 0, 0, 0], ["Rh", "4d", 0, 0.5, 0.25], ["Cu", "8h", 0.3087, 0.3087, 0]], "relaxed_in": "r²SCAN", "starting_structure": "a calculated one from the Alexandria database"}, "values": {"sites": {"La": {"Vzz_1e21_V_per_m2": -0.29, "asymmetry": 0.0, "isotope": "139La", "quadrupole_coupling_size_MHz": 1.46, "highest_NQR_line_MHz": 0.314}, "Rh": {"Vzz_1e21_V_per_m2": 3.32, "asymmetry": 0.0}, "Cu": {"Vzz_1e21_V_per_m2": -5.04, "asymmetry": 0.89, "Vzz_axis": "at right angles to c", "isotope": "63Cu", "quadrupole_coupling_size_MHz": 26.8, "highest_NQR_line_MHz": 15.1}}}, "ground_state": {"method": "r²SCAN", "program": "dft", "energy_above_hull_meV_per_atom": 111, "magnetic_order": "ferromagnetic"}, "notes_on_the_results": {"notes": ["By Löwdin's projections, Cu's d orbitals hold 9.72 electrons, and dxy + dx²−y² − (dxz + dyz)/2 − dz² is +0.02, with z along the axis of Vzz. These counts move charge from anions to cations, so they compare only between sites with like neighbours, and to about 0.03 electron. A positive imbalance makes Vzz more positive, but uneven p orbitals, which aren't counted, often outweigh it.", "At La and Rh, a coarser mesh of k-points may change the gradient by up to a quarter, or by 0.04 × 10²¹ V/m² where it is small.", "Where the asymmetry is near 1, Vzz's sign and axis say little.", "The remaining notes are on the crystal's structure and ground state.", "The ground state leaves out spin–orbit coupling, which is strong on Rh, and can change or remove the moments, and with them the order and any gap."]}, "run_times": {"this_property": ["r²SCAN single point with electric field gradients, 2 runs (7 atoms, spin-polarised): 45 s (13×13×13 k-mesh) and 57 s (16×16×16 k-mesh) on 16 vCPUs.", "r²SCAN single point (7 atoms, 864 k-points, spin-polarised): 82 s on 4 vCPUs (Intel Xeon).", "Together these used 33 vCPU-minutes."]}}